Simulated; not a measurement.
{"formula": "TiV2Ga", "space_group": "Cmcm", "property": "magnetic ordering temperature, exchange couplings and magnons", "method": {"name": "r²SCAN linear response, with a classical Monte Carlo", "program": "The DFT code and UppASD 6.0.2"}, "notes": ["The spins are turned slightly, with all the electrons free to relax, and the energy is mapped on E = −Σ J e·e over pairs of unit vectors, so a positive J favours parallel spins.", "The response is on a k-mesh of 480 points, with 172 empty bands and a smearing of 0.1 eV.", "The model leaves out anisotropy, which can hold a collinear order against a small gain.", "The Curie–Weiss temperature is much rougher than an ordering temperature, and can have the wrong sign where couplings compete.", "A coupling's neighbours are the number of such pairs that an atom of its first site has, on average.", "An element's sites are numbered as they come in the structure."], "caution": "Some of these results are doubtful; see the notes after them.", "values": {"neel_temperature_K": null, "mean_field_temperature_K": null, "curie_weiss_temperature_K": -45, "model_keeps_the_order": false, "magnon_bandwidth_meV": null, "mean_spins_with_what_they_induce_μB": {"V1": 0.45}, "chief_couplings": [{"pair": "V1–V1", "distance_Å": 3.05, "neighbours": 1, "spins": "parallel", "J_meV": 2.6}, {"pair": "V1–V1", "distance_Å": 3.05, "neighbours": 1, "spins": "opposed", "J_meV": 0.6}, {"pair": "V1–V1", "distance_Å": 3.17, "neighbours": 2, "spins": "opposed", "J_meV": -9.1}, {"pair": "V1–V1", "distance_Å": 4.03, "neighbours": 2, "spins": "opposed", "J_meV": 3.3}, {"pair": "V1–V1", "distance_Å": 4.4, "neighbours": 4, "spins": "half opposed", "J_meV": {"from": 1.5, "to": 2.5}}, {"pair": "V1–V1", "distance_Å": 5.12, "neighbours": 4, "spins": "parallel", "J_meV": 1.7}, {"pair": "V1–V1", "distance_Å": 6.46, "neighbours": 2, "spins": "half opposed", "J_meV": -2.4}, {"pair": "V1–V1", "distance_Å": 7.19, "neighbours": 4, "spins": "half opposed", "J_meV": {"from": -1.4, "to": -0.9}}, {"pair": "V1–V1", "distance_Å": 7.44, "neighbours": 4, "spins": "half opposed", "J_meV": -0.6}]}, "structure": {"cell": {"a": 3.165, "b": 18.548, "c": 4.027}, "sites": [["Ti", "4c", 0, 0.1948, 0.25], ["V", "4c", 0, 0.5618, 0.25], ["V", "4c", 0, 0.9504, 0.25], ["Ga", "4c", 0, 0.3394, 0.25]], "relaxed_in": "r²SCAN", "starting_structure": "a calculated one from the Alexandria database"}, "ground_state": {"method": "r²SCAN", "program": "dft", "energy_above_hull_meV_per_atom": 53, "magnetic_order": "antiferromagnetic"}, "notes_on_the_results": {"notes": ["With all its spins parallel, the crystal lies 5.4 meV per spin above this order in r²SCAN, which is far less than in the model. So its spins don't follow the model, and none of these values can be relied on.", "In this calculation it is a metal. The moment on Ti (0.15 μB) counts as induced, and not as a spin.", "All of one atom's couplings add up to: V1 +23.8 meV. In such a sum each counts as positive where it favours this order. The model fades them out between 7 and 14 Å, and each sum is of the faded ones, though the chief couplings are given whole. Pairs that the crystal's symmetry relates have different couplings in this order, which no Heisenberg model on a rigid lattice would give. The couplings are therefore averaged, and then add up to: V1 +21.5 meV. In the model, parallel spins lie 17 meV per spin above this order, with the structure held.", "Cooled in UppASD, the model ends in a spiral or canted state, 2.6 meV per spin below this order. That gain is 19.6% of the cooled state's energy. In that state the V1–V1 pairs at 4.03 Å that are opposed in this order have a mean cosine of +1.00, and the V1–V1 pairs at 5.12 Å that are parallel in this order have a mean cosine of −0.50. That is for the averaged couplings. With those that were calculated, a small turn lowers this order's energy.", "In a classical Monte Carlo (UppASD) the cooled state orders at 64 K, against 103 K in mean field. Since that state isn't the collinear order that was calculated, neither of its temperatures is given as a value. Couplings from small turns may not hold so far from the calculated order, so they suggest only that turning some spins would lower it. In one direction its order has next to no stiffness, since its layers or chains are hardly coupled or since couplings cancel, and a lone layer or chain of such spins never quite orders. So the Monte Carlo's figure is only an estimate: the temperature at which the order spreads across the finite sample that was simulated, or across one of its layers. Whether and where the real crystal orders would depend on its anisotropy and on quantum fluctuations, which are left out.", "The remaining notes are on the crystal's structure and ground state.", "DFT often gives a metal weak moments that the real one lacks, so this one's may not be real.", "In its magnetic order, a distortion shifts atoms by up to 0.01 Å, which is averaged out in the structure that is given."]}, "run_times": {"this_property": ["r²SCAN single point (16 atoms, 72 k-points, spin-polarised, light settings): 12 s on 16 vCPUs (AMD EPYC).", "r²SCAN single point with exchange couplings (16 atoms, 480 k-points, spin-polarised): 3.1 h on 32 vCPUs (AMD EPYC).", "UppASD, classical Heisenberg Monte Carlo temperature scan with the model's ground state (4 spins and 392 couplings per cell, supercells of some thousands of spins): 78 s on 16 vCPUs (AMD EPYC).", "Together these used 101 vCPU-hours."]}}